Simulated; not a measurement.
{"formula": "Ca2LaNi2Pt7", "space_group": "R-3m", "property": "orbital make-up of the electronic states", "method": {"name": "r²SCAN, with Löwdin's projections of the states", "program": "our DFT code", "known_error": "In our tests on 61 crystals, our DFT code and VASP agreed within 0.05 eV on a centre and 1 point on a share nine times in ten, but another choice of orbitals often changes a share by 10 to 60% of itself, and typically moves a centre by 0.1 eV, or by 0.3 for an early metal's d and 0.7 for a metal's p."}, "notes": ["Our DFT code projects the states on free atoms' orbitals, made orthogonal by Löwdin's method, and our own script averages over energy, so counts and shares are approximate.", "A shell's centre is the mean energy of the middle 80% of its filled states, over all its element's atoms, and its marks are the means around their 10% and 90% points. Its count includes its share of the bonds, so a formally empty shell has one too.", "Energies are from the Fermi level, and states are counted down to −12 eV, or −17 for La 5d. A shell may have gaps between its marks, so its centre is a mean and needn't be a level. Weight in a distant band can pull a mark far out, and the centre too.", "Densities of states are of both spins, and are converged to about 5%, except beside narrow peaks and in dips. Those at the Fermi level are averaged over about 0.1 eV, so beside a steep edge they take in its tail.", "The rest of the states lies in shells that aren't named, such as most elements' outer s, or in no orbital, as between the atoms. Most metals' empty p shells aren't projected on, so their neighbours' counts and shares take in part of that weight.", "The empty d shell of Ca is projected on for the shares, and not for the counts.", "The d shells of Ca and La are wide enough to take in part of the neighbours' states, so their weight in the filled states and at the Fermi level can be too high.", "The f shell of La is empty in the free atom, so its count is mixed in from other states, and its weight in the filled states and at the Fermi level depends much on the projection.", "These states are calculated without spin–orbit coupling, which would split Pt 5d.", "The remaining notes are on the crystal's structure and ground state.", "r²SCAN can give a metal moments that are too large, or that the real one lacks, and can choose the wrong order."], "values": {"filled_shells": {"La 5d": {"electrons_per_atom": 2.2, "centre_eV": -3.36, "lower_mark_eV": -5.9, "upper_mark_eV": -0.8}, "La 4f": {"electrons_per_atom": 0.2, "centre_eV": -2.22, "lower_mark_eV": -4.8, "upper_mark_eV": -0.5}, "Ni 3d": {"electrons_per_atom": 8.8, "centre_eV": -1.7, "lower_mark_eV": -4.0, "upper_mark_eV": -0.7}, "Pt 5d": {"electrons_per_atom": 9.1, "centre_eV": -3.51, "lower_mark_eV": -5.6, "upper_mark_eV": -1.3}}, "states_at_the_fermi_level_per_eV_per_atom": 0.5, "mean_states_per_eV_per_atom_in_ranges_from_the_fermi_level": {"−1.5 to 0 eV": 1.05, "−0.3 to 0 eV": 0.53, "0 to 0.3 eV": 0.6, "0 to 1.5 eV": 0.49}, "shares_at_the_fermi_level_percent": {"Pt 5d": 47, "Ni 3d": 17, "La 5d": 6, "Ca 3d": 5, "La 4f": 1, "the rest": 23}, "states_at_the_fermi_level_per_eV_per_atom_of_its_element": {"Ca 3d": 0.16, "La 5d": 0.35, "La 4f": 0.063, "Ni 3d": 0.52, "Pt 5d": 0.41}}, "structure": {"cell": {"a": 5.379, "c": 25.519}, "sites": [["Ca", "6c", 0, 0, 0.1425], ["La", "3a", 0, 0, 0], ["Ni", "6c", 0, 0, 0.3329], ["Pt", "3b", 0, 0, 0.5], ["Pt", "18h", 0.1658, 0.8342, 0.2539]], "relaxed_in": "r²SCAN", "starting_structure": "a calculated one from the Open Quantum Materials Database"}, "ground_state": {"method": "r²SCAN", "program": "our DFT code", "energy_above_hull_meV_per_atom": 6, "magnetic_order": "antiferromagnetic"}, "notes_on_the_results": {"notes": ["Within 1.5 eV of the Fermi level the density of states, per eV and atom and averaged over about 0.1 eV, is highest (1.58) at the lower end of that range. Within 1.5 eV of the Fermi level it is lowest (0.29) at +0.70 eV."]}, "run_times": {"this_property": ["Our DFT code, r²SCAN single point with density of states, 2 runs (24 atoms, 8×8×8 k-mesh, 14×14×14 k-mesh for the density of states, spin-polarised): 5.5 to 6.2 min each on 16 vCPUs (AMD EPYC).", "Of these, the runs added for the analysis of the shells (methods run: r²SCAN) used 99 vCPU-minutes.", "Of these, the runs added for the analysis of the Fermi level (methods run: r²SCAN) used 88 vCPU-minutes.", "A calculation may also rest on runs that weren't added for it."]}}